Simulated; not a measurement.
{"formula": "Pu2HBr3", "space_group": "C2/m", "property": "orbital make-up of the electronic states", "method": {"name": "r²SCAN+U (U = 1 eV on Pu), with Löwdin's projections of the states", "program": "dft", "known_error": "We haven't tested it with a U on an f shell, and without a U another choice of orbitals often changes a share by 10 to 60% of itself, and typically moves a centre by 0.1 eV, or by 0.3 for an early metal's d and 0.7 for a metal's p."}, "notes": ["The DFT code projects the states on free atoms' orbitals, made orthogonal by Löwdin's method, and our own script averages over energy, so counts and shares are approximate.", "A shell's centre is the mean energy of the middle 80% of its filled states, over all its element's atoms, and its marks are the means around their 10% and 90% points. Its count includes its share of the bonds, so a formally empty shell has one too.", "Energies are from the Fermi level, and states are counted down to −12 eV, or −17 for Pu 6d and Br 4p. A shell may have gaps between its marks, so its centre is a mean and needn't be a level. Weight in a distant band can pull a mark far out, and the centre too.", "The U lowers the filled states of the shell that it acts on and raises the empty ones, so these figures depend on its size.", "In reality the 5f states of Pu are much changed by spin–orbit coupling and by correlation, which are left out, so their figures are only a rough guide.", "Densities of states are of both spins, and are converged to about 5%, except beside narrow peaks and in dips. Those at the Fermi level are averaged over about 0.1 eV, so beside a steep edge they take in its tail.", "The rest of the states lies in shells that aren't named, such as most elements' outer s, or in no orbital, as between the atoms. Most metals' empty p shells aren't projected on, so their neighbours' counts and shares take in part of that weight.", "The d shell of Pu is wide enough to take in part of the neighbours' states, so its weight in the filled states and at the Fermi level can be too high.", "These states are calculated without spin–orbit coupling, which would split Br 4p.", "The remaining notes are on the crystal's structure and ground state.", "The ground state's moments on plutonium are the spins alone, without the orbital moments that spin–orbit coupling brings. The real moments on plutonium, and their order, may be quite different, and in many such metals they vanish.", "r²SCAN+U can choose the wrong magnetic order, or give one to a crystal that really has none."], "caution": "The crystal's structure or ground state is in some doubt; see the notes after the results.", "structure": {"cell": {"a": 16.382, "b": 4.202, "c": 11.007, "beta": 116.63}, "sites": [["Pu", "4i", 0.0893, 0, 0.4503], ["Pu", "4i", 0.3622, 0, 0.2003], ["H", "4i", 0.0775, 0, 0.6634], ["Br", "4i", 0.1558, 0, 0.0061], ["Br", "4i", 0.2702, 0, 0.3806], ["Br", "4i", 0.4468, 0, 0.7636]], "relaxed_in": "r²SCAN+U (U = 1 eV on Pu)", "starting_structure": "a calculated one from the Alexandria database"}, "values": {"filled_shells": {"Pu 6d": {"electrons_per_atom": 1.6, "centre_eV": null, "lower_mark_eV": null, "upper_mark_eV": -1.1}, "Pu 5f": {"electrons_per_atom": 5.7, "centre_eV": -1.05, "lower_mark_eV": -1.8, "upper_mark_eV": -0.4}, "H 1s": {"electrons_per_atom": 1.1, "centre_eV": -4.77, "lower_mark_eV": -6.2, "upper_mark_eV": -4.0}, "Br 4p": {"electrons_per_atom": 5.2, "centre_eV": -4.86, "lower_mark_eV": -6.0, "upper_mark_eV": -4.0}}, "states_at_the_fermi_level_per_eV_per_atom": 0.73, "mean_states_per_eV_per_atom_in_ranges_from_the_fermi_level": {"−1.5 to 0 eV": 1.11, "−0.3 to 0 eV": 0.56, "0 to 0.3 eV": 0.33, "0 to 1.5 eV": 0.5}, "shares_at_the_fermi_level_percent": {"Pu 5f": 95, "Pu 6d": 3, "Br 4p": 2, "the rest": 1}, "states_at_the_fermi_level_per_eV_per_atom_of_its_element": {"Pu 6d": 0.061, "Pu 5f": 2.07, "H 1s": 0.002, "Br 4p": 0.026}}, "ground_state": {"method": "r²SCAN+U", "program": "dft", "energy_above_hull_meV_per_atom": 1, "magnetic_order": "ferromagnetic", "kind_of_order_is_decided_in_this_method": false}, "notes_on_the_results": {"notes": ["Part of Pu 6d lies far down, among the s bands, which pull its lower mark down to −11.6 eV, and can pull its centre too, which comes out at −4.67 eV, so neither is given as a value.", "Within 1.5 eV of the Fermi level the density of states, per eV and atom and averaged over about 0.1 eV, is highest (2.52) at −0.65 eV. It stays above half of that from −0.83 to −0.53 eV. Within 1.5 eV of the Fermi level it is lowest (0.14) at +0.20 eV.", "The remaining notes are on the crystal's structure and ground state.", "The lowest calculated mixture of competing phases rests on the fitted energy of Pu, with which that metal's compounds can be off by 1 eV for each of its atoms. Alloys and other metal-rich compounds of Pu are left out in r²SCAN+U, and one of them might lower the mixture.", "The magnetic order is undecided, since the lowest states are too close to rank with confidence.", "The gap depends on the order: in r²SCAN+U and on the same k-points, another state, with a net moment of 6.0 μB per formula unit, has a gap of 0.21 eV.", "An order of the f orbitals shifts atoms by up to 0.02 Å, which is averaged out in the structure that is given.", "The electrons with a U may settle in several states, and this is the lowest that a search found in this cell.", "The crystal comes out as a metal with its U, which suits insulators: a U favours moments, and an order of charges or orbitals that would open a gap can be missed."]}, "run_times": {"this_property": ["r²SCAN+U single point with density of states (12 atoms, 9×9×9 k-mesh, 17×17×17 k-mesh for the density of states, spin-polarised): 25 min on 16 vCPUs (Intel Xeon)."]}}